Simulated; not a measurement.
{"material": "Fm-3m Rh(111) on Fm-3m Au(111)", "family": "joints between two conductors", "design": {"substrate": "Au", "film": "Rh", "fit": 1}, "method": "One abrupt interface between two stoichiometric slabs in vacuum, at 0 K, with the film strained to the substrate. Indices are on the axes of each space group's standard setting. Each crystal was relaxed beforehand in r²SCAN+rVV10 in VASP. The learned potential PET-MAD ranked its faces and endings, and with D3 chose the arrangement, and but for magnetic metals and some other magnets set the film's thinning and inner displacements and each slab's far face, which DFT holds as they are. r²SCAN+rVV10 in our DFT code (PAW, 480 eV, dipole correction) relaxed up to 6 Å on each side of the interface, and the same atoms of each slab alone, for up to three pairs of endings. The values are those of the pair with the highest work of separation less the cost of its two cuts, which is the potential's less what the bare slabs gain in DFT.", "check_against_measurements": {"summary": "The works were compared with published values for 30 pairs. The 6 pairs of solid elements, whose values rest on estimated surface energies, were 0.27 J/m² off (root mean square), but the 24 of a metal on a carbide, nitride or boride, mostly measured as liquid drops and then raised by 28% (the median by which the solid metals' calculated surface energies exceed their liquids' measured surface tensions), were 1.3 J/m² too high on average, and their differences hardly beat predicting none (1.15 against 1.26 J/m²). The work functions of 41 faces, nearly all of elements, were 0.31 eV off, and 0.11 eV too low on average. Works between other compounds, and the distance, are unchecked. About a fifth of the library was added after this comparison: most of its magnets, ordered alloys and semimetals, every crystal of over 24 atoms, and those with Pr, Nd or a noble gas.", "properties": {"work of separation": {"bar": "missed, with an error in a change of 1.18 J/m², against a bar of 0.45 and 1.44 for predicting no change", "least_change_taken_as_resolved": "1.45 J/m²"}, "contact potential": {"bar": "missed, with an error in a change of 0.41 eV, against a bar of 0.30 and 0.82 for predicting no change", "least_change_taken_as_resolved": "0.45 eV"}}}, "warnings": ["Nothing tests how far the two crystals would react in time, or whether this interface could be grown. Other faces, endings or oxygen contents can give very different values."], "substrate": {"formula": "Au", "space_group": "Fm-3m", "lattice_lengths_A": [4.112, 4.112, 4.112], "face": "(111)", "cells_in_the_ending": 1, "outer_planes_before_relaxing": "Au, Au at 2.4 Å", "bare_work_function_eV": 5.25}, "film": {"formula": "Rh", "space_group": "Fm-3m", "lattice_lengths_A": [3.795, 3.795, 3.795], "face": "(111)", "cells_in_the_ending": 1, "outer_planes_before_relaxing": "Rh, Rh at 2.2 Å", "note": "The lattice lengths are the unstrained crystal's, and the bare levels the strained film's.", "bare_work_function_eV": 5.32}, "fit": "9 cells of Rh(111) on 7 of Au(111), with [01-1] along [2-31], in 51.2 Å² and 89 atoms; the film is strained by −4.4% and −4.4% in the plane and +2.7% along its normal", "values": {"work_of_separation_J_per_m2": 3.0, "shortest_distance_across_A": 2.65, "contact_potential_eV": 0.07}, "standard_errors": {}, "definitions": {"work_of_separation_J_per_m2": "The energy to part the interface into two relaxed slabs, with the film still strained.", "shortest_distance_across_A": "The shortest distance between an atom of the substrate and one of the film.", "contact_potential_eV": "The film's work function less the substrate's, on the bare faces that join."}, "search": ["the learned potential PET-MAD, with D3's dispersion, relaxed 32 placings, and has a work of separation of 3.12 J/m² for this one"], "other_endings": [], "bonding": "shortest distance across 2.65 Å (Rh–Au, the film's atom first); contacts within 1.17 times their covalent radii and 0.7 Å of both atoms' shortest: Rh–Au 37.1 per nm² at 2.65–3.01 Å", "structure": {"cell_A": [[-1.454, 7.554, 0.0], [-5.815, -5.036, 0.0], [0.0, 0.0, 38.4]], "symbols": "Au Au Au Au Au Au Au Au Au Au Au Au Au Au Au Au Au Au Au Au Au Au Au Au Au Au Au Au Au Au Au Au Au Au Au Rh Rh Rh Rh Rh Rh Rh Rh Rh Rh Rh Rh Rh Rh Rh Rh Rh Rh Rh Rh Rh Rh Rh Rh Rh Rh Rh Rh Rh Rh Rh Rh Rh Rh Rh Rh Rh Rh Rh Rh Rh Rh Rh Rh Rh Rh Rh Rh Rh Rh Rh Rh Rh Rh", "substrate_atoms": 35, "positions_from_the_learned_potential_A": [[-4.36, -0.84, 7.63], [-4.36, -2.52, 10.06], [-2.91, -1.68, 12.43], [-4.37, -0.85, 14.81], [-4.35, -2.63, 17.19], [-5.81, 1.68, 7.63], [-5.81, -0.0, 10.06], [-4.36, 0.84, 12.43], [-5.81, 1.69, 14.82], [-5.84, 0.1, 17.19], [-2.91, 1.68, 7.63], [-2.91, -0.0, 10.06], [-1.45, 0.84, 12.43], [-2.9, 1.67, 14.81], [-2.98, -0.09, 17.18], [-4.36, 4.19, 7.63], [-4.36, 2.51, 10.06], [-2.91, 3.36, 12.43], [-4.36, 4.18, 14.79], [-4.24, 2.48, 17.19], [-5.81, -3.36, 7.63], [-1.45, 7.55, 10.06], [-5.81, 3.36, 12.43], [-5.81, -3.36, 14.81], [-0.08, 0.03, 17.19], [-1.45, 4.19, 7.63], [-1.45, 2.51, 10.06], [-5.81, -1.68, 12.43], [-1.44, 4.2, 14.8], [-1.37, 2.58, 17.2], [-1.45, -0.84, 7.63], [-2.91, 5.03, 10.06], [-1.45, 5.88, 12.43], [-1.46, -0.83, 14.79], [-2.91, 5.04, 17.12], [-6.3, 2.97, 30.77], [-0.49, 0.17, 28.55], [-6.79, 1.57, 26.33], [-6.3, 2.98, 24.08], [-0.48, 0.18, 21.84], [-6.78, 1.54, 19.64], [-1.46, 1.29, 30.77], [-2.91, 1.01, 28.55], [-1.94, -0.1, 26.33], [-1.46, 1.29, 24.08], [-2.92, 1.01, 21.84], [-1.91, -0.1, 19.65], [-3.88, 2.13, 30.77], [-5.33, 1.85, 28.55], [-4.37, 0.74, 26.33], [-3.88, 2.13, 24.08], [-5.33, 1.85, 21.84], [-4.36, 0.74, 19.5], [-5.34, -2.07, 30.77], [-0.97, 2.69, 28.55], [-5.82, -3.46, 26.33], [-5.34, -2.06, 24.08], [-0.98, 2.68, 21.84], [-5.82, -3.45, 19.55], [-1.94, 3.81, 30.77], [-3.39, 3.53, 28.55], [-2.43, 2.41, 26.33], [-1.94, 3.81, 24.09], [-3.41, 3.53, 21.89], [-2.46, 2.42, 19.66], [-4.37, 4.65, 30.77], [-4.36, -3.19, 28.55], [-4.85, 3.25, 26.33], [-4.37, 4.65, 24.1], [-4.38, -3.17, 21.85], [-4.87, 3.28, 19.66], [-5.82, 0.45, 30.77], [-1.46, 5.21, 28.55], [-6.31, -0.94, 26.33], [-5.82, 0.46, 24.08], [-1.45, 5.21, 21.89], [-6.31, -0.97, 19.63], [-2.43, 6.33, 30.77], [-2.43, -1.51, 28.55], [-2.91, 4.93, 26.33], [-2.42, 6.33, 24.09], [-2.43, -1.49, 21.89], [-2.91, 4.93, 19.75], [-3.4, -0.39, 30.77], [-4.85, -0.67, 28.55], [-3.88, -1.78, 26.33], [-3.4, -0.38, 24.09], [-4.85, -0.66, 21.84], [-3.86, -1.75, 19.67]], "relaxed_positions_A": [[-4.36, -0.84, 7.63], [-4.36, -2.52, 10.06], [-2.91, -1.68, 12.43], [-4.38, -0.86, 14.81], [-4.3, -2.78, 17.18], [-5.81, 1.68, 7.63], [-5.81, -0.0, 10.06], [-4.36, 0.84, 12.43], [-5.8, 1.69, 14.82], [-5.87, 0.18, 17.19], [-2.91, 1.68, 7.63], [-2.91, -0.0, 10.06], [-1.45, 0.84, 12.43], [-2.88, 1.65, 14.81], [-3.06, -0.21, 17.19], [-4.36, 4.19, 7.63], [-4.36, 2.51, 10.06], [-2.91, 3.36, 12.43], [-4.35, 4.16, 14.76], [-4.13, 2.42, 17.19], [-5.81, -3.36, 7.63], [-1.45, 7.55, 10.06], [-5.81, 3.36, 12.43], [-5.81, -3.37, 14.79], [-0.2, 0.02, 17.17], [-1.45, 4.19, 7.63], [-1.45, 2.51, 10.06], [-5.81, -1.68, 12.43], [-1.43, 4.19, 14.77], [-1.29, 2.63, 17.18], [-1.45, -0.84, 7.63], [-2.91, 5.03, 10.06], [-1.45, 5.88, 12.43], [-1.47, -0.85, 14.77], [-2.9, 5.0, 17.07], [-6.31, 2.98, 30.78], [-0.49, 0.18, 28.56], [-6.79, 1.58, 26.34], [-6.3, 2.99, 24.09], [-0.48, 0.19, 21.84], [-6.78, 1.58, 19.63], [-1.46, 1.3, 30.78], [-2.91, 1.02, 28.56], [-1.95, -0.1, 26.34], [-1.46, 1.31, 24.09], [-2.91, 1.02, 21.84], [-1.92, -0.08, 19.63], [-3.88, 2.14, 30.78], [-5.33, 1.86, 28.56], [-4.37, 0.74, 26.34], [-3.88, 2.14, 24.09], [-5.33, 1.87, 21.84], [-4.36, 0.76, 19.55], [-5.34, -2.06, 30.78], [-0.97, 2.7, 28.56], [-5.82, -3.45, 26.34], [-5.34, -2.05, 24.09], [-0.98, 2.7, 21.84], [-5.81, -3.44, 19.55], [-1.94, 3.82, 30.78], [-3.4, 3.53, 28.56], [-2.43, 2.42, 26.34], [-1.94, 3.82, 24.09], [-3.4, 3.54, 21.87], [-2.44, 2.44, 19.64], [-4.37, 4.66, 30.78], [-4.36, -3.18, 28.56], [-4.85, 3.26, 26.34], [-4.37, 4.67, 24.09], [-4.37, -3.16, 21.84], [-4.86, 3.3, 19.64], [-5.82, 0.46, 30.78], [-1.46, 5.21, 28.56], [-6.31, -0.93, 26.34], [-5.82, 0.47, 24.09], [-1.45, 5.22, 21.87], [-6.31, -0.94, 19.63], [-2.43, 6.33, 30.78], [-2.43, -1.5, 28.56], [-2.91, 4.94, 26.34], [-2.43, 6.34, 24.09], [-2.43, -1.48, 21.87], [-2.91, 4.95, 19.72], [-3.4, -0.38, 30.78], [-4.85, -0.66, 28.56], [-3.88, -1.77, 26.34], [-3.4, -0.37, 24.09], [-4.85, -0.64, 21.84], [-3.86, -1.74, 19.64]], "largest_force_eV_per_A": 0.034}, "run_times": ["structure search with the learned potential PET-MAD and D3 (89 atoms): 68 s on 16 vCPUs (Intel Xeon).", "r²SCAN+rVV10 relaxation of a slab in our DFT code, 3 runs (35 to 89 atoms): 66 to 381 s each on 16 vCPUs (AMD EPYC, Intel Xeon).", "r²SCAN+rVV10 single point of a slab in our DFT code, 3 runs (35 to 89 atoms): 43 to 323 s each on 16 vCPUs (AMD EPYC)."]}